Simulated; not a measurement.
{"material": "amorphous SiO₂/largely crystalline HfO₂ with an oxide layer of 75% Ga and 25% Nd", "family": "dipole layers between amorphous silica and largely crystalline hafnia", "design": {"dopant": "Ga", "codopant": "Nd", "share": 25}, "added_cations_1e14_per_cm2": {"Ga": 5.44, "Nd": 1.81}, "method": "Learned potentials made this structure. NEP89 quenched the two films, and PET-MAD relaxed them, and then, with every mass set to 25 u, melted the middle of the stack at 5000 K, held it at 3200 K for 4.5 ps, cooled it to 1400 K in 9 ps and then to 100 K, and relaxed it. r²SCAN in our DFT code at 500 eV (PAW, Γ point, dipole correction) then relaxed it for up to 12 steps, towards 0.12 eV/Å. Atoms tagged 0 stayed where the potentials put them, and those tagged 2 moved as one body. The undoped stacks' and crystalline oxides' values were calculated beforehand in our DFT code, with the same PAW files. A threshold shift is the vacuum step of a blank, which is the same stack with a layer of HfO₂, less this stack's. The learned potential is poor for open 4f shells, so it melted La in place of Nd, and only the DFT relaxation tells the two apart. There Nd is trivalent, with its 4f electrons held in the core, so their levels are left out of the gap.", "check_against_measurements": "This method missed its check: for six elements, differences between mean shifts were 0.32 V off, where 0.25 was allowed and predicting no change gives 0.44. That supports a large change's direction, and not its size. The other quantities are unchecked. No measured shift was compared for Ga. No measured shift was compared for Nd.", "limits": "There is no silicon channel, gate metal or fixed charge, and the layer was put at the interface by hand. The potentials have no explicit long-range electrostatics. PET-MAD's energies favour large dipoles more than r²SCAN's do, so it probably exaggerates differences between layers. The slab's free faces can set its gap. The melt's height is fixed by an assumed volume for each oxide, which the added thickness mostly repeats.", "note": "This is one small glass. Its step scatters from glass to glass by 0.6 to 1.2 V, depending on the layer, so only the mean of many is a prediction. A state's shares are as our DFT code divides it among the atoms, and another division would give other shares.", "caution": "Some of these results are doubtful; see the notes after them.", "zero_of_the_shifts": "The blank only adds HfO₂ to HfO₂, which should shift nothing, yet its vacuum step lies 0.26 ± 0.05 V from that of the stack with no layer, for an unknown cause. So the zero of these shifts is unsure by about that much, and those from the blank were mostly more negative than the measured ones. This layer's mean shift is negative from the blank and positive from the stack with no layer, so the calculation doesn't show which way it moves a threshold.", "threshold_shift_of_all_cells_V": {"mean": -0.177, "standard_error": 0.075, "cells": 128, "mean_from_the_stack_with_no_layer": 0.088}, "r2SCAN": {"vacuum_step_hafnia_less_silica_eV": -0.644, "slab_gap_eV": 3.57, "highest_filled_state_shares": {"O": 0.95, "Si": 0.0, "Hf": 0.05, "Ga": 0.0, "Nd": 0.0}, "lowest_empty_state_shares": {"O": 0.58, "Si": 0.05, "Hf": 0.12, "Ga": 0.22, "Nd": 0.03}, "threshold_shift_V": -1.052, "largest_force_left_eV_per_angstrom": 0.117, "dopants": {"Ga": {"effective_coordination_number": 3.72, "oxygen_bond_angstrom": 1.843, "share_of_its_oxygens_on_Si": 0.61, "share_of_its_oxygens_on_Hf": 0.17}, "Nd": {"effective_coordination_number": 6.16, "oxygen_bond_angstrom": 2.448, "share_of_its_oxygens_on_Si": 0.38, "share_of_its_oxygens_on_Hf": 0.69}}, "Si_O_Si_bridges": 41, "oxygens_on_one_Si": 14, "O_O_bonds": 0}, "structure_from_the_learned_potentials": {"cell_angstrom": [10.5, 10.5, 29.0], "elements": "O O O O O Si Si O O O O O O O Si O O Si O O O Si Si Si Si O O Si O O O Si O Si O O O O O O O Si O O O Si O Si O O Si Si O O Si O Si O O Si Si O O O Si O Si O O Si O Si O O O O Hf Hf O Hf Hf O O O O O O O O Hf O O Hf Hf O Hf O Hf Hf O O O Hf O Hf Hf O Hf O Hf O O O O Hf O Hf Hf O Hf O Hf O Hf O O O O O O O O O O O O O O O Hf Hf Hf O O Ga Nd O O Nd Ga O Ga O Ga O O O O O Ga O O Ga O", "tags": "00010000110000011110000101110100111110010010011010111110110100111001111021121221221111122221212221111121122211212212122211121112221211222121211211111111111111111111", "positions_angstrom": [[8.595, 2.858, 5.346], [7.49, 2.323, 7.656], [4.572, 2.184, 7.941], [4.624, 8.184, 11.965], [8.938, 7.068, 8.598], [7.246, 3.088, 6.247], [4.482, 1.883, 6.352], [7.182, 4.684, 6.53], [8.135, 3.833, 12.396], [4.816, 10.402, 9.789], [0.291, 10.341, 8.011], [3.583, 8.041, 5.894], [9.866, 8.601, 6.305], [5.073, 6.066, 6.458], [10.054, 2.414, 5.948], [10.476, 4.869, 11.628], [10.443, 7.427, 11.717], [4.357, 1.547, 9.41], [2.78, 1.045, 9.532], [5.875, 2.416, 5.668], [7.478, 7.368, 6.496], [3.532, 6.531, 6.498], [8.811, 2.454, 8.578], [3.037, 8.157, 12.026], [6.568, 6.095, 7.033], [8.887, 3.631, 9.718], [0.289, 9.868, 12.814], [2.278, 4.657, 15.942], [2.935, 6.519, 8.019], [3.314, 4.656, 10.051], [10.207, 0.818, 5.61], [3.209, 9.513, 6.482], [2.316, 6.673, 11.948], [9.83, 8.887, 11.944], [8.169, 1.214, 14.496], [0.168, 2.701, 13.579], [8.971, 1.136, 9.463], [2.65, 5.409, 5.685], [6.499, 6.269, 8.654], [4.975, 2.603, 10.404], [4.184, 0.282, 6.106], [2.167, 3.931, 6.226], [1.104, 6.005, 9.69], [8.343, 9.506, 8.123], [10.048, 2.59, 7.558], [7.646, 6.874, 9.644], [5.49, 4.922, 11.536], [9.527, 10.202, 9.02], [8.143, 5.851, 10.801], [0.786, 3.398, 5.522], [0.867, 6.207, 11.28], [1.275, 2.288, 14.653], [9.754, 9.478, 10.443], [2.532, 9.06, 10.719], [1.402, 9.92, 13.993], [2.064, 4.099, 7.86], [3.18, 9.953, 9.552], [2.595, 8.856, 13.495], [1.741, 9.798, 5.886], [8.969, 4.486, 11.096], [8.673, 8.107, 7.329], [3.147, 9.31, 8.084], [0.817, 9.538, 15.441], [8.826, 7.322, 15.246], [7.751, 7.828, 14.102], [3.262, 2.797, 5.821], [2.335, 5.307, 8.931], [7.082, 8.2, 10.312], [3.539, 3.294, 12.392], [4.308, 3.932, 11.127], [8.535, 8.631, 12.883], [0.245, 10.005, 6.421], [3.937, 2.784, 23.587], [5.058, 2.785, 19.897], [7.528, 8.26, 17.964], [1.495, 2.784, 23.648], [8.917, 1.077, 19.524], [2.644, 4.533, 23.222], [9.145, 8.033, 21.633], [1.123, 9.714, 18.323], [0.056, 6.282, 22.123], [9.185, 9.788, 23.583], [5.058, 6.185, 19.78], [10.166, 0.827, 17.981], [3.499, 5.695, 15.649], [5.003, 9.822, 20.065], [4.981, 0.931, 18.066], [9.185, 2.788, 23.586], [6.743, 2.785, 23.64], [2.643, 1.033, 23.221], [6.424, 1.036, 21.822], [7.989, 5.325, 17.624], [7.89, 4.535, 23.214], [3.578, 4.554, 19.405], [1.495, 9.782, 23.646], [0.058, 2.785, 22.117], [9.147, 1.041, 21.63], [0.971, 2.648, 18.126], [3.546, 0.998, 19.545], [7.796, 2.926, 19.402], [2.551, 6.184, 19.531], [10.349, 9.764, 20.014], [2.644, 8.032, 23.223], [2.48, 4.091, 17.467], [9.03, 8.052, 19.525], [5.306, 6.286, 22.113], [6.42, 4.536, 21.824], [7.891, 8.034, 23.215], [10.234, 4.326, 17.834], [6.206, 2.561, 18.282], [3.897, 1.036, 21.636], [10.29, 2.729, 19.914], [6.744, 6.286, 23.639], [3.937, 9.788, 23.593], [9.435, 5.478, 16.164], [3.895, 8.039, 21.636], [3.53, 7.922, 19.499], [7.894, 1.036, 23.213], [1.172, 1.034, 21.832], [0.059, 9.783, 22.116], [10.237, 6.347, 19.973], [9.063, 4.747, 19.448], [2.209, 0.927, 18.003], [5.306, 2.785, 22.114], [8.559, 4.218, 15.063], [10.083, 8.468, 17.81], [2.496, 2.836, 19.655], [1.17, 4.536, 21.836], [1.497, 6.283, 23.654], [3.94, 6.286, 23.59], [7.794, 9.852, 19.918], [6.745, 9.786, 23.641], [7.743, 6.398, 19.818], [2.501, 8.314, 17.662], [9.142, 4.541, 21.631], [3.893, 4.539, 21.633], [9.185, 6.284, 23.595], [5.328, 4.281, 17.592], [1.172, 8.029, 21.834], [6.311, 9.817, 18.572], [5.306, 9.786, 22.118], [6.446, 6.531, 18.244], [7.484, 0.883, 17.837], [6.422, 8.036, 21.824], [6.602, 0.379, 13.874], [3.934, 8.06, 15.918], [6.925, 9.13, 14.789], [2.494, 9.685, 19.851], [9.076, 9.87, 16.102], [4.312, 2.676, 13.894], [0.654, 2.298, 16.119], [5.263, 5.012, 15.83], [6.865, 6.628, 13.54], [6.614, 4.96, 12.93], [2.03, 0.928, 14.117], [5.625, 4.051, 14.333], [6.495, 0.147, 12.106], [0.888, 5.351, 15.598], [5.852, 6.65, 16.237], [5.933, 9.245, 11.203], [5.006, 8.224, 18.053], [5.084, 1.202, 14.54], [8.892, 2.817, 13.949], [2.615, 3.338, 14.889]]}, "structure_after_r2SCAN": {"cell_angstrom": [10.5, 10.5, 29.0], "elements": "O O O O O Si Si O O O O O O O Si O O Si O O O Si Si Si Si O O Si O O O Si O Si O O O O O O O Si O O O Si O Si O O Si Si O O Si O Si O O Si Si O O O Si O Si O O Si O Si O O O O Hf Hf O Hf Hf O O O O O O O O Hf O O Hf Hf O Hf O Hf Hf O O O Hf O Hf Hf O Hf O Hf O O O O Hf O Hf Hf O Hf O Hf O Hf O O O O O O O O O O O O O O O Hf Hf Hf O O Ga Nd O O Nd Ga O Ga O Ga O O O O O Ga O O Ga O", "tags": "00010000110000011110000101110100111110010010011010111110110100111001111021121221221111122221212221111121122211212212122211121112221211222121211211111111111111111111", "positions_angstrom": [[8.595, 2.858, 5.346], [7.49, 2.323, 7.656], [4.572, 2.184, 7.941], [4.644, 8.261, 12.014], [8.938, 7.068, 8.598], [7.246, 3.088, 6.247], [4.482, 1.883, 6.352], [7.182, 4.684, 6.53], [8.141, 3.794, 12.234], [4.847, 10.398, 9.73], [0.291, 10.341, 8.011], [3.583, 8.041, 5.894], [9.866, 8.601, 6.305], [5.073, 6.066, 6.458], [10.054, 2.414, 5.948], [10.49, 4.915, 11.611], [10.446, 7.456, 11.776], [4.412, 1.551, 9.408], [2.824, 1.08, 9.563], [5.875, 2.416, 5.668], [7.478, 7.368, 6.496], [3.532, 6.531, 6.498], [8.811, 2.454, 8.578], [3.052, 8.214, 12.012], [6.568, 6.095, 7.033], [8.937, 3.674, 9.646], [0.329, 9.942, 12.746], [2.336, 4.922, 15.512], [2.935, 6.519, 8.019], [3.361, 4.665, 9.99], [10.207, 0.818, 5.61], [3.209, 9.513, 6.482], [2.335, 6.737, 11.943], [9.865, 8.941, 11.914], [8.237, 1.236, 14.272], [0.213, 2.69, 13.196], [8.963, 1.135, 9.469], [2.65, 5.409, 5.685], [6.499, 6.269, 8.654], [5.116, 2.628, 10.32], [4.184, 0.282, 6.106], [2.167, 3.931, 6.226], [1.126, 6.033, 9.703], [8.343, 9.506, 8.123], [10.048, 2.59, 7.558], [7.644, 6.884, 9.631], [5.538, 4.982, 11.414], [9.527, 10.202, 9.02], [8.171, 5.87, 10.775], [0.786, 3.398, 5.522], [0.881, 6.257, 11.292], [1.344, 2.472, 14.308], [9.827, 9.456, 10.395], [2.557, 9.094, 10.701], [1.453, 10.105, 13.897], [2.064, 4.099, 7.86], [3.197, 9.987, 9.532], [2.615, 8.968, 13.462], [1.741, 9.798, 5.886], [9.015, 4.511, 11.024], [8.673, 8.107, 7.329], [3.147, 9.31, 8.084], [0.841, 9.898, 15.36], [8.84, 7.49, 15.021], [7.71, 7.926, 13.926], [3.262, 2.797, 5.821], [2.335, 5.307, 8.931], [7.078, 8.215, 10.28], [3.607, 3.257, 12.219], [4.399, 3.951, 11.012], [8.505, 8.811, 12.767], [0.245, 10.005, 6.421], [4.041, 3.041, 23.134], [5.181, 3.032, 19.479], [7.681, 8.538, 17.519], [1.6, 3.04, 23.194], [9.048, 1.292, 19.077], [2.749, 4.789, 22.769], [9.249, 8.289, 21.18], [1.26, 9.952, 17.744], [0.16, 6.539, 21.67], [9.29, 10.044, 23.13], [5.178, 6.459, 19.362], [10.246, 1.025, 17.499], [3.573, 5.943, 15.189], [5.078, 10.069, 19.614], [5.101, 1.207, 17.655], [9.289, 3.044, 23.133], [6.848, 3.042, 23.187], [2.748, 1.289, 22.768], [6.529, 1.292, 21.369], [8.02, 5.464, 17.241], [7.995, 4.791, 22.761], [3.701, 4.817, 18.963], [1.599, 10.038, 23.193], [0.162, 3.041, 21.664], [9.252, 1.298, 21.176], [1.082, 2.906, 17.718], [3.636, 1.253, 19.096], [7.91, 3.145, 18.99], [2.686, 6.467, 19.02], [10.456, 10.036, 19.541], [2.748, 8.288, 22.77], [2.536, 4.38, 17.036], [9.18, 8.301, 19.101], [5.41, 6.542, 21.66], [6.524, 4.792, 21.37], [7.996, 8.29, 22.762], [10.34, 4.604, 17.441], [6.325, 2.829, 17.874], [4.001, 1.292, 21.182], [10.403, 2.951, 19.464], [6.848, 6.542, 23.186], [4.042, 10.044, 23.14], [9.521, 5.62, 15.807], [4.0, 8.295, 21.183], [3.652, 8.199, 19.023], [7.998, 1.292, 22.76], [1.277, 1.29, 21.378], [0.164, 10.039, 21.663], [10.345, 6.582, 19.531], [9.144, 4.987, 19.039], [2.318, 1.225, 17.53], [5.411, 3.041, 21.661], [8.644, 4.31, 14.759], [10.246, 8.618, 17.414], [2.616, 3.101, 19.214], [1.275, 4.792, 21.383], [1.601, 6.539, 23.201], [4.044, 6.542, 23.137], [7.883, 10.103, 19.5], [6.849, 10.042, 23.188], [7.862, 6.664, 19.391], [2.72, 8.618, 17.124], [9.246, 4.797, 21.178], [3.997, 4.795, 21.18], [9.29, 6.541, 23.142], [5.314, 4.535, 17.282], [1.277, 8.286, 21.381], [6.419, 10.082, 18.165], [5.41, 10.042, 21.664], [6.574, 6.798, 17.854], [7.601, 1.105, 17.395], [6.526, 8.292, 21.371], [6.632, 0.47, 13.699], [4.234, 8.279, 15.459], [6.789, 9.193, 14.578], [2.582, 9.936, 19.33], [9.033, 9.971, 15.878], [4.364, 2.726, 13.752], [0.659, 2.616, 15.73], [5.28, 5.199, 15.519], [6.931, 6.7, 13.28], [6.705, 4.984, 12.776], [2.143, 1.088, 13.883], [5.704, 4.077, 14.158], [6.466, 0.255, 11.939], [0.936, 5.567, 15.115], [5.984, 6.81, 15.84], [5.939, 9.282, 11.14], [5.182, 8.465, 17.621], [5.116, 1.241, 14.401], [8.988, 2.833, 13.757], [2.664, 3.538, 14.546]]}, "notes_on_the_results": {"known_limit": "Where our DFT code holds a lanthanide's 4f shell in the core, it uses pslibrary's PAW files with an added f projector. That projector was set by agreement with VASP, so a repeat in VASP isn't wholly independent. "}, "run_times": ["melt and quench of 2 cells with the learned potential PET-MAD, 64 runs (164 atoms): 2,640 to 5,559 s each on 4 vCPUs (AMD EPYC, Intel Xeon).", "r²SCAN relaxation in our DFT code, 128 runs (164 atoms): 117 to 1,167 s each on 16 vCPUs (AMD EPYC, Intel Xeon).", "HSE06 single point in our DFT code, 4 runs (164 atoms): 481 to 775 s each on 16 vCPUs (AMD EPYC, Intel Xeon)."]}